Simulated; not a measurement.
{"formula": "Zr5Fe4Au", "space_group": "P4/mmm", "property": "magnetocrystalline anisotropy and orbital moments", "method": {"name": "r²SCAN with spin–orbit coupling, in the projected form, by second variation, summed by tetrahedra", "program": "dft", "known_error": "On 20 ferromagnetic metals in our tests, given their measured structures and orders, it had the measured easy direction for 16 and the anisotropy constant within a factor of two for 10, but another order can reverse its sign. r²SCAN has no unique form for spins that can tilt. On 60 random magnets with small cells, in the DFT code but with smearing, older PAW data and coarser k-meshes, the spin–orbit part in its multicollinear form, which we trust less, differed from the projected form's by a median of 21%, and had the other sign for 6. In the projected form, second variation came within 10% of self-consistent runs for 56 of the 58 of those that had both."}, "notes": ["In the calculated order, spins are parallel out to 6.48 Å, and opposed in all of the Fe2–Fe2 pairs at 6.86 Å and in none of the Fe1–Fe2 pairs at 7.21 Å. An element's sites are numbered as they come in the structure. The real crystal's pattern can be another.", "With so heavy an element, second variation can be a third off a self-consistent result.", "The anisotropy is for 0 K, and includes the dipolar energy. We haven't tested the orbital moments against measurements.", "The remaining notes are on the crystal's structure and ground state.", "r²SCAN puts the magnetic metals Cr, Fe and Co too low in energy beside many of their compounds, so one that has been made can seem unstable, most of all where that element is among its competing phases.", "r²SCAN can give a metal moments that are too large, or that the real one lacks, and can choose the wrong order."], "structure": {"cell": {"a": 3.238, "c": 16.561}, "sites": [["Zr", "1a", 0, 0, 0], ["Zr", "2g", 0, 0, 0.1935], ["Zr", "2g", 0, 0, 0.3847], ["Fe", "2h", 0.5, 0.5, 0.0963], ["Fe", "2h", 0.5, 0.5, 0.2929], ["Au", "1d", 0.5, 0.5, 0.5]], "relaxed_in": "r²SCAN", "starting_structure": "a guess, made by putting other elements into a known structure and scaling its cell"}, "values": {"anisotropy_constant_MJ_per_m3": 0.61, "anisotropy_energy_meV_per_magnetic_atom": 0.17, "easy_axis": "c", "direction_is_clear_of_the_k_point_error": true, "orbital_moments_μB": {"spins along c": {"Zr1": -0.025, "Zr2": -0.024, "Zr3": -0.012, "Fe1": 0.064, "Fe2": 0.048}, "spins along a": {"Zr1": -0.025, "Zr2": -0.023, "Zr3": -0.013, "Fe1": 0.062, "Fe2": 0.049}}}, "ground_state": {"method": "r²SCAN", "program": "dft", "energy_above_hull_meV_per_atom": 125, "magnetic_order": "antiferromagnetic"}, "notes_on_the_results": {"notes": ["Spin–orbit coupling is added to the collinear state by second variation. In r²SCAN the spin moments within atomic spheres are Zr1 ±0.58, Zr2 ±0.56, Zr3 ±0.37, Fe1 ±2.00, Fe2 ±1.95 μB. The magnetic atoms are taken to be those of Fe1 and Fe2.", "The easy axis is c. Spins at right angles to it, along a, cost 0.166 meV per magnetic atom more, so K = 0.61 MJ/m³, to within about 0.13 from the k-points and how they are summed.", "In meV per magnetic atom, the energy along a less that along c is made of +0.106 from spin–orbit coupling in second variation with smearing, +0.069 from removing the smearing and −0.009 from the dipolar fields between the atoms (without a sample's shape). Half the change in each element's spin–orbit energy is Zr +0.036, Fe +0.015, Au +0.046. That splits what two elements cause together equally between them, and would add up to the first part if second order were exact. The shares leave out what removing the smearing adds, so they are at best a rough guide to which element causes the anisotropy.", "Orbital moments are means over a site's atoms, projected on orthogonalised (Löwdin) atomic orbitals, in second variation, and positive where parallel to the atom's spin.", "The dipolar part is summed over the spin density of the run without spin–orbit coupling. It leaves out each atom's field on itself, taking an atom to be all the points that lie nearest to it.", "In its projected form, r²SCAN sees the spin density only along the direction that is being tested, so a tilt of the spins away from that direction has no exchange field.", "The finest k-mesh has 4,374 points. The directions' energies are summed on it by tetrahedra, which have no smearing but converge more slowly with the k-mesh. The density, the spin and orbital moments and the elements' shares have a Gaussian smearing of 0.1 eV. The PAW data and the cutoff, of 561 eV, are the defaults of the DFT code."]}, "run_times": {"this_property": ["r²SCAN single point (20 atoms, 162 k-points, spin-polarised): 2.1 min on 8 vCPUs (Intel Xeon).", "NumPy and SciPy, dipolar sum over the spin density: 19 s on 8 vCPUs (Intel Xeon).", "r²SCAN single point with force-theorem magnetic anisotropy, continued from the converged state, 3 runs (20 atoms, 162 k-points, spin-polarised): from 3.1 min to 20 min (4,374-point k-mesh for the non-self-consistent bands) on 8 vCPUs (Intel Xeon), summing to 33 min.", "Together these used 4.7 vCPU-hours."]}}